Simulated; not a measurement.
{"material": "amorphous SiO₂/largely crystalline HfO₂ with an oxide layer of 50% C and 50% Ca", "family": "dipole layers between amorphous silica and largely crystalline hafnia", "design": {"dopant": "C", "codopant": "Ca", "share": 50}, "added_cations_1e14_per_cm2": {"C": 3.63, "Ca": 3.63}, "method": "Learned potentials made this structure. NEP89 quenched the two films, and PET-MAD relaxed them, and then, with every mass set to 25 u, melted the middle of the stack at 5000 K, held it at 3200 K for 4.5 ps, cooled it to 1400 K in 9 ps and then to 100 K, and relaxed it. r²SCAN at 500 eV (PAW, Γ point, dipole correction) then relaxed it for up to 12 steps, towards 0.12 eV/Å. Atoms tagged 0 stayed where the potentials put them, and those tagged 2 moved as one body. The undoped stacks' and crystalline oxides' values were calculated beforehand in the DFT code, with the same PAW files. A threshold shift is the vacuum step of a blank, which is the same stack with a layer of HfO₂, less this stack's. In trials with C alone, no chain of bonds joined the silica to the hafnia in 12 of 16 cells. The shift of such a cell is that of two separate faces with the oxide between them, and not of a bonded gate stack. About half of the carbon was free CO₂.", "check_against_measurements": "This method missed its check: for six elements, differences between mean shifts were 0.32 V off, where 0.25 was allowed and predicting no change gives 0.44. That supports a large change's direction, and not its size. The other quantities are unchecked. No measured shift was compared for C. No measured shift was compared for Ca.", "limits": "There is no silicon channel, gate metal or fixed charge, and the layer was put at the interface by hand. The potentials have no explicit long-range electrostatics. PET-MAD's energies favour large dipoles more than r²SCAN's do, so it probably exaggerates differences between layers. The slab's free faces can set its gap. The melt's height is fixed by an assumed volume for each oxide, which the added thickness mostly repeats.", "note": "This is one small glass. Its step scatters from glass to glass by 0.6 to 1.2 V, depending on the layer, so only the mean of many is a prediction. A state's shares are as the DFT code divides it among the atoms, and another division would give other shares.", "zero_of_the_shifts": "The blank only adds HfO₂ to HfO₂, which should shift nothing, yet its vacuum step lies 0.26 ± 0.05 V from that of the stack with no layer, for an unknown cause. So the zero of these shifts is unsure by about that much, and those from the blank were mostly more negative than the measured ones.", "threshold_shift_of_all_cells_V": {"mean": -0.777, "standard_error": 0.092, "cells": 124, "mean_from_the_stack_with_no_layer": -0.517}, "r2SCAN": {"vacuum_step_hafnia_less_silica_eV": -1.565, "slab_gap_eV": 3.783, "highest_filled_state_shares": {"Si": 0.04, "O": 0.94, "Hf": 0.0, "Ca": 0.01, "C": 0.01}, "lowest_empty_state_shares": {"Si": 0.0, "O": 0.4, "Hf": 0.6, "Ca": 0.0, "C": 0.0}, "threshold_shift_V": 0.169, "largest_force_left_eV_per_angstrom": 0.094, "dopants": {"C": {"effective_coordination_number": 2.9, "oxygen_bond_angstrom": 1.279, "share_of_its_oxygens_on_Si": 0.17, "share_of_its_oxygens_on_Hf": 0.42}, "Ca": {"effective_coordination_number": 4.56, "oxygen_bond_angstrom": 2.293, "share_of_its_oxygens_on_Si": 0.25, "share_of_its_oxygens_on_Hf": 0.5}}, "Si_O_Si_bridges": 45, "oxygens_on_one_Si": 6, "O_O_bonds": 0}, "structure_from_the_learned_potentials": {"cell_angstrom": [10.5, 10.5, 29.0], "elements": "Si O O Si O O O O O O O O O O Si O O O O Si O Si O Si O O O Si O O Si O Si Si O O O O O Si O O Si Si Si Si Si O O O O O O Si Si O O O Si Si Si Si O O O O O O Si Si O O O O Hf O O Hf Hf O O Hf O O O O O Hf Hf O O Hf Hf O O Hf O O O O O Hf O O O Hf Hf Hf O O Hf O O O Hf O O O O O O O O Hf O Hf Hf Hf Hf O O O O O O O O Hf Hf Hf Hf O O O O O Ca C C O O O C Ca O C O O O O O Ca O Ca", "tags": "10011111001101001000000010101101100110010001010000011001001111001111100122122122222111111222112121112121222112121222112211221121211122121222111111111111111111111111", "positions_angstrom": [[5.722, 5.418, 9.719], [6.033, 1.217, 6.088], [3.886, 8.082, 8.404], [3.408, 4.657, 11.427], [0.8, 1.473, 11.416], [0.879, 6.857, 11.7], [0.243, 0.517, 8.966], [7.245, 5.07, 10.083], [4.447, 2.524, 7.815], [1.002, 2.716, 5.051], [3.025, 3.11, 11.99], [9.196, 4.407, 11.818], [8.086, 0.843, 7.774], [1.33, 7.594, 9.394], [3.244, 1.565, 8.344], [6.092, 9.52, 7.62], [2.344, 5.159, 10.295], [9.304, 9.105, 7.823], [6.905, 5.936, 5.817], [1.547, 9.244, 5.655], [5.449, 5.414, 8.067], [9.769, 4.477, 8.284], [0.288, 3.91, 7.184], [2.596, 6.413, 5.778], [5.941, 0.526, 14.405], [10.462, 9.365, 5.376], [7.338, 2.595, 11.11], [6.982, 0.121, 6.79], [3.536, 5.602, 12.666], [4.767, 4.335, 10.522], [2.14, 1.703, 5.666], [0.741, 3.855, 13.61], [4.698, 8.198, 11.061], [4.805, 9.402, 8.591], [7.857, 9.764, 5.722], [9.046, 3.394, 9.246], [3.078, 8.236, 10.98], [8.753, 5.523, 7.594], [1.642, 5.239, 5.18], [2.398, 1.739, 11.419], [5.622, 3.816, 5.916], [9.032, 7.354, 5.759], [8.516, 5.862, 6.03], [9.72, 4.126, 13.352], [4.952, 2.414, 6.264], [0.048, 0.261, 10.592], [9.152, 8.893, 6.188], [4.192, 6.049, 5.759], [2.104, 0.169, 5.114], [2.278, 7.878, 5.073], [9.487, 4.816, 5.169], [2.894, 1.764, 9.882], [0.706, 9.466, 11.278], [5.515, 5.344, 6.431], [2.284, 7.912, 8.155], [5.275, 9.42, 10.132], [2.138, 6.531, 7.333], [2.01, 1.713, 7.302], [9.191, 0.012, 8.655], [1.656, 8.275, 11.779], [1.096, 6.176, 10.206], [8.2, 3.819, 10.626], [3.814, 0.082, 8.182], [1.738, 9.137, 7.259], [10.466, 5.425, 9.411], [8.932, 10.457, 10.31], [5.36, 6.852, 10.479], [3.28, 0.561, 12.221], [3.586, 9.7, 13.102], [0.465, 4.179, 5.594], [3.65, 2.209, 5.317], [4.874, 8.843, 12.572], [7.192, 10.056, 23.882], [1.944, 3.045, 23.9], [7.043, 8.261, 19.826], [1.944, 10.049, 23.887], [4.387, 6.542, 23.949], [2.083, 8.347, 19.693], [5.816, 3.045, 22.408], [9.631, 3.049, 23.946], [7.191, 3.052, 23.876], [0.571, 10.05, 22.416], [9.633, 6.552, 23.939], [0.95, 4.75, 18.186], [8.926, 4.487, 18.961], [0.896, 1.28, 18.225], [3.346, 3.206, 19.667], [8.108, 1.926, 15.366], [7.083, 4.955, 19.688], [1.944, 6.552, 23.898], [4.388, 3.04, 23.943], [0.573, 3.051, 22.425], [2.126, 4.727, 19.873], [9.181, 0.269, 14.606], [9.957, 4.8, 22.13], [4.688, 10.098, 18.425], [1.98, 8.297, 21.936], [0.79, 10.038, 20.255], [5.936, 10.034, 20.282], [0.27, 9.519, 15.58], [7.228, 8.299, 21.931], [10.074, 6.329, 18.498], [9.955, 8.301, 22.124], [0.738, 6.514, 20.249], [1.983, 4.802, 21.943], [8.486, 8.3, 23.513], [3.236, 1.292, 23.521], [7.264, 1.161, 19.817], [6.196, 1.053, 18.222], [7.23, 4.807, 21.927], [2.323, 1.362, 19.704], [4.387, 10.042, 23.946], [5.764, 5.118, 18.189], [9.633, 10.05, 23.939], [8.483, 1.3, 23.51], [7.227, 1.3, 21.924], [5.829, 8.249, 18.229], [3.294, 10.009, 20.019], [9.956, 1.303, 22.126], [4.7, 1.293, 22.124], [6.314, 2.858, 15.897], [3.194, 6.441, 19.426], [4.705, 4.796, 22.133], [3.236, 8.292, 23.522], [6.415, 3.066, 20.158], [4.487, 6.72, 17.874], [8.483, 4.8, 23.513], [10.066, 10.237, 18.62], [5.818, 10.046, 22.413], [0.817, 3.052, 20.263], [8.409, 9.74, 19.593], [0.443, 8.282, 18.323], [1.98, 1.304, 21.936], [4.704, 8.294, 22.131], [3.528, 1.153, 18.095], [7.193, 6.551, 23.892], [4.192, 3.478, 15.751], [0.574, 6.55, 22.421], [5.822, 6.546, 22.418], [3.239, 4.793, 23.526], [10.204, 3.026, 18.332], [3.216, 8.574, 17.947], [6.001, 6.559, 20.382], [8.638, 3.012, 13.911], [8.336, 6.848, 19.288], [9.067, 1.594, 19.183], [4.93, 2.934, 17.921], [5.144, 10.416, 15.151], [5.281, 3.227, 15.137], [5.414, 3.307, 13.899], [0.807, 6.358, 15.112], [3.882, 10.088, 14.665], [9.722, 10.182, 15.614], [5.553, 2.148, 12.045], [5.318, 10.042, 16.32], [10.106, 6.028, 15.319], [9.573, 6.26, 16.483], [3.575, 6.45, 16.228], [9.082, 10.387, 16.759], [2.239, 8.764, 13.267], [9.342, 5.482, 14.413], [2.596, 4.839, 14.519], [9.32, 2.748, 16.599], [2.113, 8.196, 15.863]]}, "structure_after_r2SCAN": {"cell_angstrom": [10.5, 10.5, 29.0], "elements": "Si O O Si O O O O O O O O O O Si O O O O Si O Si O Si O O O Si O O Si O Si Si O O O O O Si O O Si Si Si Si Si O O O O O O Si Si O O O Si Si Si Si O O O O O O Si Si O O O O Hf O O Hf Hf O O Hf O O O O O Hf Hf O O Hf Hf O O Hf O O O O O Hf O O O Hf Hf Hf O O Hf O O O Hf O O O O O O O O Hf O Hf Hf Hf Hf O O O O O O O O Hf Hf Hf Hf O O O O O Ca C C O O O C Ca O C O O O O O Ca O Ca", "tags": "10011111001101001000000010101101100110010001010000011001001111001111100122122122222111111222112121112121222112121222112211221121211122121222111111111111111111111111", "positions_angstrom": [[5.696, 5.421, 9.713], [6.033, 1.217, 6.088], [3.886, 8.082, 8.404], [3.372, 4.676, 11.412], [0.756, 1.49, 11.4], [0.86, 6.86, 11.686], [0.227, 0.531, 8.954], [7.214, 5.057, 10.048], [4.447, 2.524, 7.815], [1.002, 2.716, 5.051], [2.954, 3.141, 11.978], [9.128, 4.379, 11.728], [8.086, 0.843, 7.774], [1.321, 7.598, 9.389], [3.244, 1.565, 8.344], [6.092, 9.52, 7.62], [2.329, 5.17, 10.26], [9.304, 9.105, 7.823], [6.905, 5.936, 5.817], [1.547, 9.244, 5.655], [5.449, 5.414, 8.067], [9.769, 4.477, 8.284], [0.288, 3.91, 7.184], [2.596, 6.413, 5.778], [5.902, 0.602, 14.321], [10.462, 9.365, 5.376], [7.27, 2.547, 10.979], [6.982, 0.121, 6.79], [3.458, 5.645, 12.634], [4.737, 4.346, 10.524], [2.14, 1.703, 5.666], [0.569, 3.838, 13.599], [4.695, 8.201, 11.064], [4.805, 9.402, 8.591], [7.857, 9.764, 5.722], [9.024, 3.374, 9.195], [3.073, 8.251, 10.969], [8.753, 5.523, 7.594], [1.642, 5.239, 5.18], [2.35, 1.767, 11.392], [5.622, 3.816, 5.916], [9.032, 7.354, 5.759], [8.516, 5.862, 6.03], [9.558, 4.098, 13.279], [4.952, 2.414, 6.264], [0.027, 0.268, 10.576], [9.152, 8.893, 6.188], [4.192, 6.049, 5.759], [2.104, 0.169, 5.114], [2.278, 7.878, 5.073], [9.487, 4.816, 5.169], [2.875, 1.8, 9.869], [0.707, 9.473, 11.235], [5.515, 5.344, 6.431], [2.284, 7.912, 8.155], [5.268, 9.424, 10.135], [2.138, 6.531, 7.333], [2.01, 1.713, 7.302], [9.182, 0.009, 8.652], [1.638, 8.279, 11.748], [1.078, 6.182, 10.192], [8.142, 3.781, 10.55], [3.814, 0.082, 8.182], [1.738, 9.137, 7.259], [10.443, 5.421, 9.42], [8.92, 10.443, 10.304], [5.353, 6.854, 10.483], [3.244, 0.571, 12.145], [3.543, 9.726, 13.043], [0.465, 4.179, 5.594], [3.65, 2.209, 5.317], [4.845, 8.856, 12.574], [6.817, 10.107, 23.692], [1.569, 3.096, 23.71], [6.706, 8.308, 19.643], [1.569, 10.1, 23.697], [4.012, 6.592, 23.758], [1.722, 8.401, 19.505], [5.441, 3.096, 22.218], [9.256, 3.099, 23.756], [6.816, 3.103, 23.686], [0.196, 10.101, 22.226], [9.258, 6.603, 23.749], [0.6, 4.813, 17.998], [8.575, 4.544, 18.766], [0.553, 1.335, 18.041], [2.975, 3.26, 19.461], [7.846, 1.896, 15.183], [6.732, 5.004, 19.506], [1.569, 6.603, 23.708], [4.012, 3.09, 23.753], [0.198, 3.102, 22.235], [1.762, 4.779, 19.69], [8.969, 0.289, 14.328], [9.582, 4.85, 21.94], [4.353, 10.146, 18.273], [1.605, 8.348, 21.746], [0.421, 10.097, 20.057], [5.578, 10.083, 20.1], [0.004, 9.514, 15.352], [6.853, 8.35, 21.741], [9.721, 6.385, 18.31], [9.58, 8.352, 21.934], [0.364, 6.562, 20.063], [1.608, 4.853, 21.753], [8.111, 8.351, 23.323], [2.861, 1.343, 23.331], [6.918, 1.215, 19.638], [5.829, 1.133, 18.077], [6.855, 4.858, 21.737], [1.962, 1.411, 19.513], [4.012, 10.093, 23.756], [5.411, 5.152, 18.022], [9.258, 10.101, 23.749], [8.108, 1.351, 23.32], [6.852, 1.351, 21.734], [5.491, 8.3, 18.064], [2.936, 10.062, 19.851], [9.58, 1.354, 21.936], [4.325, 1.344, 21.934], [6.105, 2.916, 15.798], [2.828, 6.496, 19.272], [4.33, 4.847, 21.943], [2.861, 8.342, 23.332], [6.062, 3.121, 19.982], [4.164, 6.766, 17.749], [8.108, 4.85, 23.323], [9.709, 10.304, 18.414], [5.442, 10.096, 22.223], [0.454, 3.109, 20.081], [8.042, 9.799, 19.362], [0.104, 8.34, 18.136], [1.605, 1.355, 21.746], [4.329, 8.344, 21.94], [3.18, 1.185, 17.905], [6.818, 6.602, 23.702], [3.996, 3.522, 15.503], [0.199, 6.601, 22.231], [5.447, 6.597, 22.228], [2.864, 4.844, 23.336], [9.857, 3.088, 18.144], [2.891, 8.626, 17.779], [5.634, 6.614, 20.189], [8.441, 2.991, 13.763], [7.976, 6.894, 19.088], [8.72, 1.645, 18.99], [4.581, 2.984, 17.72], [5.079, 10.491, 15.058], [5.135, 3.289, 14.972], [5.374, 3.369, 13.746], [0.541, 6.428, 14.943], [3.827, 10.217, 14.572], [9.478, 10.21, 15.348], [5.496, 2.145, 11.948], [5.257, 10.09, 16.212], [9.85, 6.076, 15.151], [9.288, 6.339, 16.292], [3.255, 6.468, 16.111], [8.817, 10.465, 16.489], [2.201, 8.786, 13.24], [9.117, 5.467, 14.265], [2.385, 4.901, 14.428], [9.018, 2.77, 16.42], [1.822, 8.229, 15.714]]}, "run_times": ["melt and quench of 2 cells with the learned potential PET-MAD, 64 runs (164 atoms): 2,156 to 4,932 s each on 4 vCPUs (AMD EPYC, Intel Xeon).", "r²SCAN relaxation, 125 runs (164 atoms): 141 to 1,114 s each on 16 vCPUs (AMD EPYC, Intel Xeon).", "HSE06 single point, 4 runs (164 atoms): 451 to 696 s each on 16 vCPUs (AMD EPYC)."]}